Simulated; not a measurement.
{"formula": "Mn2Os(CN)6", "space_group": "P-31m", "property": "magnetic ordering temperature, exchange couplings and magnons", "method": {"name": "r²SCAN fit to collinear orders' energies, with a classical Monte Carlo", "program": "The DFT code and UppASD 6.0.2", "known_error": "On insulators in our tests, it came within a quarter of the measured ordering temperature for 8 of 17, and was mostly too high."}, "notes": ["The couplings are from the energies of collinear orders, with the relaxed crystal held. 11 runs were made, in cells of up to 30 atoms. The k-meshes have 24 to 64 points.", "The Curie–Weiss temperature is much rougher than an ordering temperature, and can have the wrong sign where couplings compete.", "With the same couplings, quantum spins S would have mean-field and Curie–Weiss temperatures (S + 1)/S times as large as these classical ones.", "For Cr, Mn, Fe and Ni, r²SCAN's couplings are about 1.2 to 2.2 times too strong (judging by Alaei et al., arXiv:2504.15764). Classical spins order too low, which partly hides that in the temperature.", "The values leave out spin–orbit coupling.", "The remaining notes are on the crystal's structure and ground state.", "r²SCAN can choose the wrong magnetic order, or give one to a crystal that really has none."], "caution": "Some of these results are doubtful; see the notes after them.", "structure": {"cell": {"a": 6.053, "c": 6.707}, "sites": [["Mn", "2c", "1/3", "2/3", 0], ["Os", "1b", 0, 0, 0.5], ["C", "6k", 0.2582, 0, 0.313], ["N", "6k", 0.3916, 0, 0.1856]], "relaxed_in": "r²SCAN", "starting_structure": "a calculated one from the Open Quantum Materials Database"}, "values": {"neel_temperature_K": null}, "ground_state": {"method": "r²SCAN", "program": "dft", "energy_above_hull_meV_per_atom": 130, "magnetic_order": "antiferromagnetic"}, "notes_on_the_results": {"notes": ["The fit is too poor for any of the figures below to be given as a value. Such a misfit comes from couplings of more than two spins, from orbitals that are filled differently in different orders, or from longer couplings than could be fitted.", "They are fitted to E = −Σ J e·e over pairs of unit vectors, so a positive J favours parallel spins. There are 4 couplings, out to 7.0 Å, which take in those of longer bonds. Of the couplings, 3 are too small to tell from none, and taken as none. The fit misses the energies by 1.7 meV per spin, where those energies span 13 meV per spin. The spins are Mn 5.0 μB, by the orders' net moments.", "The chief couplings in meV, each with the first atom's number of such neighbours and how their spins lie: Mn–Mn −3.70 (3 at 3.49 Å, opposed).", "All of one atom's couplings add up to: Mn +11.1 meV. In such a sum each counts as positive where it favours this order. In the model, parallel spins lie 11 meV per spin above this order, with the structure held.", "In the model this order is stable against every small turn, so no spiral, canting or other order lies lower.", "In a classical Monte Carlo (UppASD) it orders at 16 K, against 43 K in mean field. In one direction its order has next to no stiffness, since its layers or chains are hardly coupled or since couplings cancel, and a lone layer or chain of such spins never quite orders. So the Monte Carlo's figure is only an estimate: the temperature at which the order spreads across the finite sample that was simulated, or across one of its layers. Whether and where the real crystal orders would depend on its anisotropy and on quantum fluctuations, which are left out. The Curie–Weiss temperature is −43 K for these classical spins.", "Magnons, by UppASD's linear spin-wave theory without anisotropy: their band is 4.4 meV wide, and long waves travel at 1.7 km/s in the fastest direction. The long waves' speed in the slowest direction couldn't be settled.", "The remaining notes are on the crystal's structure and ground state.", "Without a U, the gap in r²SCAN of a compound with moments on an open d shell can be several times too narrow."]}, "run_times": {"this_property": ["r²SCAN single point, 5 runs (spin-polarised): from 14 s (15 atoms, 4×4×4 k-mesh) to 25 s (30 atoms, 32 k-points) on 4 vCPUs (AMD EPYC), summing to 1.7 min.", "r²SCAN single point, 6 runs (30 atoms, 24 k-points, spin-polarised): 8 to 13 s each on 16 vCPUs (AMD EPYC), summing to 63 s.", "UppASD, classical Heisenberg Monte Carlo temperature scan with the model's ground state and spin waves (4 spins and 6 couplings per cell, supercells of some thousands of spins): 43 s on 16 vCPUs (AMD EPYC).", "Together these used 35 vCPU-minutes."]}}